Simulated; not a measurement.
{"formula": "Na3SnSi3O9F", "space_group": "C2/m", "property": "Mössbauer parameters", "of": {"nucleus": "119Sn"}, "method": {"name": "r²SCAN", "program": "dft", "known_error": "In our tests its isomer shifts missed 27 measured ones by 0.12 mm/s on average, and its splittings were typically a quarter off, and too large for tin(II)."}, "notes": ["The parameters are for atoms at rest. Velocities are for the γ ray of 23.87 keV. The splitting has the sign of eQVzz, for the excited level's tabulated quadrupole moment Q of −132 mb (Stone, IAEA, INDC(NDS)-0833, 2021).", "The isomer shift is against CaSnO₃ or SnO₂, from the density at the nucleus by a straight line that is fitted to the measured shifts of 27 sites. How well it ranks similar crystals hasn't been tested.", "Spin–orbit coupling is left out, which can move the gradients at and beside Sn. In our tests it moved some heavy elements' by next to nothing, and Bi's in Bi₂Se₃ by over half.", "The remaining notes are on the crystal's structure and ground state.", "The gap in r²SCAN is typically 20 to 30% too narrow, by our tests."], "values": {"sites": {"Sn": {"isomer_shift_mm_per_s": -0.14, "quadrupole_splitting_mm_per_s": -0.32, "Vzz_1e21_V_per_m2": 3.8, "asymmetry": 0.15, "Vzz_axis": "towards a neighbouring O"}}}, "structure": {"cell": {"a": 10.561, "b": 13.98, "c": 6.527, "beta": 111.78}, "sites": [["Na", "4i", 0.0112, 0, 0.7626], ["Na", "8j", 0.2423, 0.1356, 0.5796], ["Sn", "4g", 0, 0.2238, 0], ["Si", "4h", 0, 0.2856, 0.5], ["Si", "8j", 0.2023, 0.3895, 0.8986], ["O", "4i", 0.3421, 0, 0.0915], ["O", "8j", 0.051, 0.2227, 0.3387], ["O", "8j", 0.1287, 0.3539, 0.6405], ["O", "8j", 0.1347, 0.114, 0.0364], ["O", "8j", 0.1496, 0.3245, 0.0549], ["F", "4i", 0.1491, 0, 0.5693]], "relaxed_in": "r²SCAN", "starting_structure": "a measured one from the Crystallography Open Database"}, "ground_state": {"method": "r²SCAN", "program": "dft", "energy_above_hull_meV_per_atom": 0, "magnetic_order": "none"}, "notes_on_the_results": {"notes": ["By Löwdin's projections, Sn's valence shell holds 0.77 s and 1.42 p electrons, of which the p orbital along the axis of Vzz holds 0.47 electrons, and the two across it 0.48 each on average. These counts move charge from anions to cations, so they compare only between sites with like neighbours, and to about 0.03 electron. In our tests an imbalance of under 0.2 electron followed the gradient poorly. In a few test crystals an s electron was worth about +3.6 mm/s of shift, and a p electron −0.4."]}, "run_times": {"this_property": ["r²SCAN single point with electric field gradients (34 atoms, 90 k-points): 17 s on 16 vCPUs (AMD EPYC).", "r²SCAN single point (34 atoms, 90 k-points): 22 s on 16 vCPUs (AMD EPYC).", "Together these used 10 vCPU-minutes."]}}